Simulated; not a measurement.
{"formula": "CsMo6Te7", "space_group": "R-3", "property": "orbital make-up of the electronic states", "method": {"name": "r²SCAN+rVV10, with Löwdin's projections of the states", "program": "our DFT code", "known_error": "In our tests on 61 crystals, our DFT code and VASP agreed within 0.05 eV on a centre and 1 point on a share nine times in ten, but another choice of orbitals often changes a share by 10 to 60% of itself, and typically moves a centre by 0.1 eV, or by 0.3 for an early metal's d and 0.7 for a metal's p."}, "notes": ["Our DFT code projects the states on free atoms' orbitals, made orthogonal by Löwdin's method, and our own script averages over energy, so counts and shares are approximate.", "A shell's centre is the mean energy of the middle 80% of its filled states, over all its element's atoms, and its marks are the means around their 10% and 90% points. Its count includes its share of the bonds, so a formally empty shell has one too.", "Energies are from the Fermi level, and states are counted down to −17 eV. A shell may have gaps between its marks, so its centre is a mean and needn't be a level. Weight in a distant band can pull a mark far out, and the centre too.", "Densities of states are of both spins, and are converged to about 5%, except beside narrow peaks and in dips. Those at the Fermi level are averaged over about 0.1 eV, so beside a steep edge they take in its tail.", "The empty d shell of Cs isn't projected on, though those of Ca, Sr and Ba are. So the other atoms' figures take in part of that weight, and can read up to about a fifth higher than they would beside one of those three.", "The rest of the states lies in shells that aren't named, such as most elements' outer s, or in no orbital, as between the atoms. Most metals' empty p shells aren't projected on, so their neighbours' counts and shares take in part of that weight.", "These states are calculated without spin–orbit coupling, which would split Cs 5p and Te 5p."], "structure": {"cell": {"a": 10.318, "c": 25.456}, "sites": [["Cs", "6c", 0, 0, 0.1216], ["Mo", "18f", 0.012, 0.1547, 0.5442], ["Mo", "18f", 0.0173, 0.1543, 0.3646], ["Te", "6c", 0, 0, 0.2757], ["Te", "18f", 0.0016, 0.3698, 0.2967], ["Te", "18f", 0.0073, 0.3695, 0.1199]], "relaxed_in": "r²SCAN+rVV10", "starting_structure": "a calculated one from the Materials Project"}, "values": {"filled_shells": {"Cs 5p": {"electrons_per_atom": 6.0, "centre_eV": -9.08, "lower_mark_eV": -9.1, "upper_mark_eV": -9.0}, "Mo 4d": {"electrons_per_atom": 5.3, "centre_eV": -2.47, "lower_mark_eV": -5.2, "upper_mark_eV": -0.8}, "Te 5s": {"electrons_per_atom": 1.8, "centre_eV": -11.39, "lower_mark_eV": -12.0, "upper_mark_eV": -7.6}, "Te 5p": {"electrons_per_atom": 4.3, "centre_eV": -2.91, "lower_mark_eV": -4.9, "upper_mark_eV": -0.9}}, "states_at_the_fermi_level_per_eV_per_atom": 0.31, "mean_states_per_eV_per_atom_in_ranges_from_the_fermi_level": {"−1.5 to 0 eV": 0.79, "−0.3 to 0 eV": 0.21, "0 to 0.3 eV": 0.47, "0 to 1.5 eV": 0.31}, "shares_at_the_fermi_level_percent": {"Mo 4d": 54, "Te 5p": 43, "Te 5s": 1, "the rest": 3}, "states_at_the_fermi_level_per_eV_per_atom_of_its_element": {"Mo 4d": 0.39, "Te 5s": 0.005, "Te 5p": 0.27}}, "ground_state": {"method": "r²SCAN+rVV10", "program": "our DFT code", "energy_above_hull_meV_per_atom": 1, "magnetic_order": "none"}, "notes_on_the_results": {"notes": ["Within 1.5 eV of the Fermi level the density of states, per eV and atom and averaged over about 0.1 eV, is highest (1.30) at −1.00 eV. It stays above half of that from −2.63 to −0.53 eV, which reaches beyond those 1.5 eV. Unaveraged, it is under 0.002, as in a gap or a very light band, from about +0.27 to +1.12 eV.", "The remaining notes are on the crystal's structure and ground state.", "The ground state's Fermi level lies about 0.3 eV below a gap of about 0.9 eV, with 4 holes between them for every 28 atoms."]}, "run_times": {"this_property": ["Our DFT code, r²SCAN+rVV10 single point with density of states (28 atoms, 5×5×5 k-mesh, 8×8×8 k-mesh for the density of states): 2.7 min on 16 vCPUs (AMD EPYC)."]}}